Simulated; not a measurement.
{"fragment": "SiH3Cl", "formula": "SiH3Cl", "covered_by": "CO*, 4 in the cell, or 3.4 a nm²", "face": "CoSi(100)", "about": "Part of a network of reactions for the thermal atomic layer deposition of CoSi on itself. The slab was cut from the crystal at rev-vdW-DF2's lattice (a = 4.419 Å), and is 7.5 Å thick, with its lowest 50% of atoms held and Co and Si outermost. In rev-vdW-DF2 it had the lowest surface energy, by only 1 to 3%, of 29 endings of 6 low-index faces that aren't polar, each in its smallest cell, at chemical potentials midway between those of the film's equilibria with its two neighbouring solids. In rev-vdW-DF2's tests of this slab with Cl, CO and an adatom, a finer k-mesh than the energies' moved an energy of adsorption by up to 0.008 eV (0.5%), a wider cell (where the site was the same) by 0.005 eV (0.3%), and more held layers by 0.01 eV (0.7%), where the percentages are of those energies' mean size. The clean slab has no moment in rev-vdW-DF2, but r²SCAN+rVV10 has a magnetic state that is 20 meV an atom lower, which isn't used.", "method": "Plane-wave PAW DFT in our DFT code. rev-vdW-DF2 made the structures and vibrations, from starts that learned potentials proposed, and r²SCAN+rVV10, optB88-vdW and RPBE are single points on those structures. optB88-vdW is close kin to rev-vdW-DF2, so their agreement shows little. RPBE has no dispersion, so it binds large fragments too weakly, to the slab and to each other. A star marks what is adsorbed. Energies are electronic, with no zero-point energy unless they say so. PET-MAD ran with D3 dispersion. The slab is Co48Si48, with its lowest 48 atoms held, in a cell of 1.17 nm² by 27.5 Å, with a dipole correction. Its k-mesh is 2×2 shifted for structures and 3×3 for energies, which are extrapolated from a Gaussian smearing of 0.2 eV. Each energy had a search for lower electronic states. rev-vdW-DF2's also tested for a magnet, and the other methods have spin only where it found one. In a bond or a structure the slab's atoms are marked (s) and the layer's (l), and z is from the slab's highest atom under the layer alone. Atoms count as bonded within 1.22 times the sum of their covalent radii plus 0.1 Å, and hollows of different stacking aren't told apart. Wavenumbers are with the slab held still, so by the reduced mass the stretch of a bond to one of its atoms is too low, by up to about half where that atom is much the lighter. The layer is held still too, so the stretch of a heavy atom's bond to one of its light atoms can be several times too low. The layer's copies are spectators, and whatever the equation names is added to them. Every structure has that same count, which stay whole on the slab but are arranged anew, and its energy is taken against the layer alone, as its own search arranged it, which needn't be the lowest way. What is added can squeeze the spectators into the rest of a small cell, which can cost more than on a wide face at this coverage. Only a metal atom that is added, bare or in a complex, may bond to spectators, and not if one of its ligands is their like. Any other bond to one counts as another species, and so as another step. Whether such a layer would form, or last at a process's temperature, isn't tested here.", "the_layer_alone_in_rev-vdW-DF2": {"copies_by_their_bonds": {"C to 1 Co": 4}}, "known_errors": ["Against 9 binding energies of H, O and small molecules on Ru, Rh and Ir, derived from measurements, the mean absolute error was 0.33 eV (29% of the mean size) in rev-vdW-DF2, 0.49 (43%) in r²SCAN+rVV10, 0.33 (29%) in optB88-vdW and 0.29 (25%) in RPBE. In rev-vdW-DF2, all of them were too strong. RPBE's error is mostly that of NH₃ and two alkanes, which it binds too weakly or not at all. In rev-vdW-DF2, 7 differences between them of over 0.2 eV (0.61 on average) were 25% off, and 100% had the right sign. So rev-vdW-DF2 missed our pass mark (0.2 eV and 25%, with differences under 50% off and 85% right in sign). Trends between faces are barely tested. No measured case had a halogen, a precursor or a large ligand, or was on Mo or a compound.", "That check is of clean faces. Among spectators only two values were checked, water's binding among O on Ru and CO's barrier to burning among O on Rh (with 0.44 of a layer, against the measured 0.5), and the mean absolute error was 0.18 eV (20% of the mean size) in rev-vdW-DF2, 0.33 (37%) in r²SCAN+rVV10, 0.18 (21%) in optB88-vdW and 0.27 (30%) in RPBE. These are too few for a pass.", "A lower arrangement may exist. A fragment that is no step's reactant has seldom had such a start.", "Of 161 random states and tops on covered faces, a search twice as long from another seed found one lower by over 0.1 eV for 29 (18%), by 1.12 eV at most, and only a higher one for 25. It found one for 1 of the 2 that had none.", "In 14 random cases with no spin in the narrower cells, VASP's r²SCAN+rVV10 gave the saddles' heights over their two ends within 0.008 eV of this program's on average (1.0% of their mean size), and 0.04 eV at worst."], "search": "The learned potential PET-MAD relaxed 56 starts, and then 32 changes to the lowest. The starts brought the free molecule down onto the layer or into a hole in it, or took its poses from the clean face, so a lower form may lie behind a barrier. Some were set aside, as it broke up (6 starts). Another learned potential relaxed the lowest again. DFT relaxed 5 of the proposed structures.", "reaction": "SiH3Cl(g) → SiH3Cl*", "its_energy_eV": {"covered": {"rev-vdW-DF2": -1.68, "r²SCAN+rVV10": -1.89, "optB88-vdW": -1.62, "RPBE": -0.79, "range": "1.10 eV, 74% of their mean size (0.27 eV without RPBE)", "signs": "agree"}}, "entrance": "PET-MAD pressed the molecule through the layer onto the slab and lifted it off in several ways, and DFT relaxed only the highest point of the lowest one or two, with the height of its centre held and springs that keep its bonds from stretching far, which can raise it. A point whose layer then moved by over 0.8 Å is passed over, so the easiest way in may be lower. It lay 3.8 Å from the slab, and at -0.27 eV against the free molecule in rev-vdW-DF2. So no clear barrier over the gas was seen, but the potential may hide one further in. The layer moved by up to 0.3 Å in that relaxation, so a point further in may lie higher.", "in_rev-vdW-DF2": {"bonded": "Si to 1 Co; H to 1 Co; Cl to 1 Co", "bonds_to_the_slab_Å": {"Si1–Co(s)": [2.24], "H3–Co(s)": [1.53], "Cl5–Co(s)": [2.34]}, "own_bonds_Å": {"Si1–H2": 1.5, "Si1–H3": 1.87, "Si1–H4": 1.49, "Si1–Cl5": 2.29}, "bader_charge_e": -0.13, "bader_charges_e": {"Si1": 2.04, "H2": -0.63, "H3": -0.27, "H4": -0.63, "Cl5": -0.64}, "work_function_eV": {"the_layer_alone": 5.53, "with_it": 5.51}, "wavenumbers_cm-1": "72 86 125 194 283 315 464 489 704 712 816 927 1797 2123 2136", "to_the_nearest_spectators_Å": ["H4–O(l) 3.41", "H2–C(l) 3.62", "H3–C(l) 3.95"], "structure_Å": "Si1 0.00 0.00 2.07; H2 -0.76 0.97 2.91; H3 1.21 1.26 1.40; H4 0.94 -0.73 2.97; Cl5 -1.63 -1.60 2.09; Co(s) 0.71 0.72 0.07; Co(s) -2.34 -2.29 -0.02; O(l) 4.06 -2.11 2.90; C(l) -2.23 4.07 1.75; C(l) 4.00 4.03 1.75"}, "notes": ["So that value says nothing of the layer's effect, and isn't given."], "doubts": ["Some of these results are doubtful; see the notes after them."], "notes_on_the_results": {"doubts": ["On PET-MAD 6 of 56 starts of SiH3Cl* broke up, so it may split where it reaches the slab, as most of those starts put it in a ready hole in the layer. Its state is only the lowest that stayed whole."]}, "run_times": ["a search for a fragment's layers with the learned potential PET-MAD (132 atoms): 5,881 s on 16 vCPUs (AMD EPYC).", "anneals by molecular dynamics, and relaxations with a learned potential, and not DFT (104 atoms): 109 s on one shared H100.", "relaxations with a learned potential, and not DFT, 2 runs (104 to 109 atoms): 1 s each on one shared H100.", "rev-vdW-DF2 relaxation of a slab in our DFT code, 10 runs (104 to 109 atoms): 105 to 715 s each on 16 vCPUs (AMD EPYC, Intel Xeon).", "rev-vdW-DF2 single point on a slab in our DFT code, with a search for lower electronic states, 5 runs (104 to 109 atoms): 69 to 805 s each on 16 vCPUs (AMD EPYC, Intel Xeon).", "a search for a fragment's poses with the learned potential PET-MAD (101 atoms): 485 s on 16 vCPUs (AMD EPYC).", "a search for a fragment's poses among spectators with the learned potential PET-MAD (109 atoms): 1,066 s on 16 vCPUs (AMD EPYC).", "r²SCAN+rVV10 single point on a slab in our DFT code, with a search for lower electronic states, 3 runs (104 to 109 atoms): 158 to 423 s each on 16 vCPUs (AMD EPYC, Intel Xeon).", "optB88-vdW single point on a slab in our DFT code, with a search for lower electronic states, 3 runs (104 to 109 atoms): 51 to 212 s each on 16 vCPUs (AMD EPYC, Intel Xeon).", "RPBE single point on a slab in our DFT code, with a search for lower electronic states, 3 runs (104 to 109 atoms): 48 to 72 s each on 16 vCPUs (AMD EPYC, Intel Xeon).", "rev-vdW-DF2 force constants of an adsorbate by finite differences in our DFT code (109 atoms): 534 s on 16 vCPUs (AMD EPYC).", "rev-vdW-DF2 relaxation with a molecule's height held in our DFT code, with the learned potential PET-MAD choosing the steps, 2 runs (109 atoms): 122 to 136 s each on 16 vCPUs (AMD EPYC)."]}